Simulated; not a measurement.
{"formula": "ZnInGaO4", "space_group": "Cmcm", "property": "self-trapping of a carrier as a small polaron", "of": {"carrier": "electron"}, "method": {"name": "r²SCAN supercell at one k-point, searched from several distortions in PBEsol, with the carrier's self-interaction avoided by taking its energy from an orbital of the distorted, neutral cell and its forces from a run with a twentieth of it", "program": "VASP 6.6.1, with our DFT code for the permittivities", "known_error": "In 34 cases in oxides and halides, of which only three were free holes, it agreed with measurement on whether a carrier traps itself."}, "notes": ["A starting distortion around a single atom was calculated for In and Ga, and for no other element.", "Only a few of the crystal's bonds and sites were distorted, so a trap elsewhere isn't ruled out.", "The remaining notes are on the crystal's structure and ground state.", "The gap of an oxide of Zn, Cd, In or tetravalent Sn in r²SCAN is often half the real one."], "caution": "The crystal's structure or ground state is in some doubt; see the notes after the results.", "structure": {"cell": {"a": 5.797, "b": 8.96, "c": 6.419}, "sites": [["Zn", "4c", 0, 0.3383, 0.25], ["In", "4a", 0, 0, 0], ["Ga", "4c", 0, 0.6536, 0.25], ["O", "8f", 0, 0.2367, 0.5119], ["O", "8g", 0.2389, 0.5086, 0.25]], "relaxed_in": "r²SCAN", "starting_structure": "a calculated one from the Alexandria database"}, "values": {"trapping_energy_eV": 0.0}, "ground_state": {"method": "r²SCAN", "program": "our DFT code", "energy_above_hull_meV_per_atom": 62, "magnetic_order": "none"}, "notes_on_the_results": {"notes": ["The supercell has 84 atoms, and its images lie 9.8 Å apart. In that cell, at one mean-value k-point, away from Γ, VASP relaxed three starting distortions with PBEsol, in which none bound the electron, and then the likeliest of them with r²SCAN. In r²SCAN, at that k-point, the undistorted cell's lowest empty orbital is 50% on O, 24% on In, 14% on Ga and 12% on Zn, counting only what lies within spheres about the atoms, which would miss much of it if it is s-like.", "No self-trapped electron was found. From the likeliest starting structure it spread too far to count as localised in both functionals, even when the forces that it exerts on the atoms were artificially increased. So the trapping energy is given as 0. A large polaron, wider than the cell, isn't ruled out.", "The remaining notes are on the crystal's structure and ground state.", "Another structure of this formula, one from the Materials Project in space group R3m, lies 40 meV per atom below the crystal."]}, "run_times": {"this_property": ["Our DFT code, r²SCAN single point (14 atoms, 60 k-points): 9 s on 4 vCPUs (AMD EPYC).", "Our DFT code, r²SCAN DFPT Γ-point phonons, permittivity and Born charges with their ground state (14 atoms, 96 k-points, further k-points of its own for the field's response): 45 s on 16 vCPUs (AMD EPYC).", "pydefect, finite-size charge corrections: 4 s on 4 vCPUs (AMD EPYC)."]}}